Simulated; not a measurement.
{"formula": "Mn9Co7", "space_group": "Pm-3m", "property": "plasma frequency and Fermi velocity", "method": {"name": "r²SCAN", "program": "The DFT code and BoltzTraP2 26.3.1", "known_error": "In our tests on 28 metals, its plasma frequencies missed the measured ones by 13% in the median and were mostly too high, most of all in the magnets Fe and FeSn, at 1.7 and 2.6 times the measured."}, "notes": ["BoltzTraP2 interpolated the bands from 1938 irreducible k-points. The sums over the Fermi surface are at 300 K, without spin–orbit coupling. The plasma frequency is Drude's, unscreened. All electrons are taken to have one mean free path λ, which isn't calculated. Correlations that make electrons heavier are left out.", "These are the figures of the magnetic order that is given, and can change much with that order.", "The remaining notes are on the crystal's structure and ground state.", "r²SCAN puts the magnetic metals Cr, Fe and Co too low in energy beside many of their compounds, so one that has been made can seem unstable, most of all where that element is among its competing phases.", "r²SCAN can give a metal moments that are too large, or that the real one lacks, and can choose the wrong order.", "r²SCAN's large moments on Mn made several metals' volumes over 5% too large in our tests."], "structure": {"cell": {"a": 5.742}, "sites": [["Mn", "1a", 0, 0, 0], ["Mn", "8g", 0.2543, 0.2543, 0.2543], ["Co", "1b", 0.5, 0.5, 0.5], ["Co", "3c", 0, 0.5, 0.5], ["Co", "3d", 0.5, 0, 0]], "relaxed_in": "r²SCAN", "starting_structure": "a guess, made by putting other elements into another crystal's structure, and relaxing or resizing it with learned potentials"}, "values": {"plasma_frequency_eV": 3.47, "rms_fermi_velocity_1e5_m_per_s": 2.98, "resistivity_times_mean_free_path_1e-16_ohm_m2": 13.4, "spin_polarisation_of_current_percent": 79}, "ground_state": {"method": "r²SCAN", "program": "dft", "energy_above_hull_meV_per_atom": 56, "magnetic_order": "ferrimagnetic"}, "notes_on_the_results": {"notes": ["The mean plasma frequency is 3.27 eV for the majority spin and 1.14 eV for the minority spin, which add in squares. In these sums the two spins have 0.56 and 0.05 states per eV and atom, with root-mean-square velocities of 2.94 and 3.42 × 10⁵ m/s. With one relaxation time, the current's spin polarisation is 79%, in favour of the majority spin."]}, "run_times": {"this_property": ["r²SCAN single point with band energies, 26 runs (16 atoms, 500 k-points, spin-polarised): from 15 s (bands at 28 k-points) to 44 s (bands at 242 k-points) on 16 vCPUs (AMD EPYC), summing to 14 min.", "BoltzTraP2, band interpolation and Boltzmann transport, 6 runs (16 atoms, 25 bands): from 5 s (28 irreducible k-points) to 73 s (1,938 irreducible k-points) on 4 vCPUs (Intel Xeon), summing to 1.9 min.", "Together these used 3.9 vCPU-hours."]}}